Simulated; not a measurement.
{"formula": "Fe5Pd", "space_group": "Cmmm", "property": "magnetic ground state among collinear orders", "method": {"name": "r²SCAN", "program": "dft", "known_error": "On metals of V to Ni other than oxides and halides in our tests, it told rightly whether a magnet has a net moment or is an antiferromagnet in 82 of 96, made strong magnets' net moments 14% too large on average, and gave moments to 13 of 22 that have no magnetic order. Its competing phases and elements may have used one too. Put on one zero, their energies agreed within 0.13 meV per atom in nine of ten, but about one magnetic run in fifty ended in another state."}, "notes": ["The moments are spins alone, and a site's is that within a sphere whose radius is about 0.4 of its atom's shortest bond.", "A label such as Fe1 counts that element's sites, in the structure's order.", "Moments that are too large can reverse the polarisation's sign, as they do in iron.", "r²SCAN puts the magnetic metals Cr, Fe and Co too low in energy beside many of their compounds, so one that has been made can seem unstable, most of all where that element is among its competing phases.", "In our tests r²SCAN made most magnetic metals' net moments too large, a few by over half. A weak moment can be several times too large, and even a large one may not be real."], "caution": "Some of these results are doubtful; see the notes after them.", "structure": {"cell": {"a": 2.973, "b": 12.293, "c": 4.112}, "sites": [["Fe", "2a", 0, 0, 0], ["Fe", "4i", 0, 0.332, 0], ["Fe", "4j", 0, 0.1717, 0.5], ["Pd", "2c", 0.5, 0, 0.5]], "relaxed_in": "r²SCAN", "starting_structure": "a calculated one from the Alexandria database"}, "values": {"magnetic_order": "ferromagnetic", "kind_of_order_is_decided_in_this_method": true, "net_moment_μB_per_formula_unit": 14.57, "magnetisation_T": 2.26, "site_moments_μB": {"Fe1": 3.13, "Fe2": 2.85, "Fe3": 2.96, "Pd": 0.49}, "spin_polarisation_at_fermi_level_percent": -55, "list_of_orders": [{"order": "parallel spins", "energy_meV_per_magnetic_atom": 0}, {"order": "spins opposed in none of the Fe3–Fe3 pairs at 2.43 Å, none of the Fe2–Fe2 pairs at 2.51 Å, none of the Fe2–Fe3 pairs at 2.54 Å and half of the Fe1–Fe2 pairs at 2.55 Å", "energy_meV_per_magnetic_atom": 105}, {"order": "spins opposed in none of the Fe3–Fe3 pairs at 2.43 Å, none of the Fe2–Fe2 pairs at 2.51 Å, none of the Fe2–Fe3 pairs at 2.54 Å and all of the Fe1–Fe2 pairs at 2.55 Å", "energy_meV_per_magnetic_atom": 167}, {"order": "spins opposed in all of the Fe3–Fe3 pairs at 2.43 Å, all of the Fe2–Fe2 pairs at 2.51 Å, none of the Fe2–Fe3 pairs at 2.54 Å and none of the Fe1–Fe2 pairs at 2.55 Å", "energy_meV_per_magnetic_atom": 195}]}, "ground_state": {"method": "r²SCAN", "program": "dft", "energy_above_hull_meV_per_atom": 29}, "notes_on_the_results": {"notes": ["By their coarse meshes of k-points, the list's energies can be several meV off.", "The polarisation is averaged over about 0.1 eV, and is negative since it favours the minority spin.", "This is the lowest state found from 28 collinear starts. The list's distances and energies, per Fe, are from rougher runs with fewer k-points, on the structure relaxed from parallel spins. With the two compared states relaxed and with the full k-points, the best other state lies 95 meV per Fe higher. The list leaves out further states, from +170 up."]}}